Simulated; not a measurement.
{"formula": "Sb2AsS2", "space_group": "C2/m", "property": "surface energy and band edges", "of": {"face": "(2 0 -1)", "termination": "Sb, with SbAsS at 0.26 Å beneath it as cut"}, "method": {"name": "r²SCAN+rVV10 on a slab, with HSE06 for the band edges that are marked so", "program": "dft", "known_error": "In our tests on ten faces, ionisation energies were on average 0.4 eV off in HSE06 and 0.8 in r²SCAN, and up to 1.1 and 1.7 too low (MgO), and seven faces' affinities 0.3 and 0.4 eV off on average, and up to 0.9 and 1.2; the surface energy is untested."}, "notes": ["Layers, chains or molecules can stay where the learned potential left them, with forces under the limit, so the outer atoms' moves are unsure.", "The cut breaks only long contacts, 4.4 Sb–As (3.42 Å) per nm², for the two new faces together.", "The slab is bare and stoichiometric. A learned potential (PET-OMat) chose its cut and starting positions, from which r²SCAN+rVV10 relaxed it, with its middle held. A reconstruction may have been missed.", "The values leave out spin–orbit coupling."], "caution": "The crystal's structure or ground state is in some doubt; see the notes after the results.", "structure": {"cell": {"a": 10.886, "b": 3.95, "c": 12.747, "beta": 116.44}, "sites": [["Sb", "4i", 0.0499, 0, 0.3301], ["Sb", "4i", 0.1909, 0, 0.1011], ["As", "4i", 0.3949, 0, 0.5117], ["S", "4i", 0.2037, 0, 0.7369], ["S", "4i", 0.3996, 0, 0.0747]], "relaxed_in": "r²SCAN+rVV10", "starting_structure": "a measured one from the Crystallography Open Database", "slab": {"atoms": 40, "thickness_A": 21.8, "surface_cell": {"a": 3.95, "b": 11.59, "gamma": 80.2}}}, "values": {"surface_energy_J_per_m2": 0.27, "ionisation_energy_eV": 4.38, "electron_affinity_eV": 4.03, "ionisation_energy_hse06_eV": 4.46, "electron_affinity_hse06_eV": 3.82, "gap_at_face_eV": 0.35, "tensile_surface_stress_averaged_over_directions_N_per_m": 0.0, "outer_atoms_move_out_from_slab_middle_A": {"Sb": -0.06}}, "ground_state": {"method": "r²SCAN+rVV10", "program": "dft", "energy_above_hull_meV_per_atom": 0, "magnetic_order": "none"}, "notes_on_the_results": {"notes": ["The remaining notes are on the crystal's structure and ground state.", "In r²SCAN+rVV10, a gap as narrow as this crystal's is often half the real one, or less."]}, "run_times": {"this_property": ["The learned potential PET-OMat, first guess at the structure, which DFT may not use (10 atoms): 16 s on 4 vCPUs (AMD EPYC).", "The learned potential PET-OMat, screening and relaxations of candidate slabs, 3 runs (at most 128 atoms): from 53 s (1 face) to 4.3 min (16 faces) on 16 vCPUs (AMD EPYC), summing to 6.6 min.", "r²SCAN+rVV10 relaxation in a fixed cell, 9 runs (cell with vacuum): from 2.5 min (30 atoms, 30 k-points, 2 steps) to 11 min (30 atoms, 12 k-points, 12 steps) on 16 vCPUs (AMD EPYC), summing to 56 min.", "r²SCAN+rVV10 single point, 16 runs: from 7 s (10 atoms, 168 k-points) to 4.7 min (50 atoms, 70 k-points, cell with vacuum) on 16 vCPUs, summing to 19 min.", "r²SCAN+rVV10 single point with band energies, 3 runs (24 k-points, cell with vacuum): from 93 s (40 atoms, bands at 26 k-points) to 6.0 min (50 atoms, bands at 21 k-points) on 16 vCPUs, summing to 13 min.", "r²SCAN+rVV10 single point with band energies, 2 runs (10 atoms, bands at 1 k-point): 18 s (100 k-points) and 19 s (108 k-points) on 4 vCPUs (AMD EPYC).", "HSE06 single point with band energies (10 atoms, 100 k-points, bands at 3 k-points): 39 min on 16 vCPUs (AMD EPYC).", "HSE06 single point, 4 runs (30 atoms, cell with vacuum): from 12 min (10 k-points) to 53 min (12 k-points) on 16 vCPUs (AMD EPYC), summing to 2.4 h.", "Together these used 74 vCPU-hours.", "These runs were for 4 cuts of its faces together."]}}